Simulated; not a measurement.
{"material": "Pt on InP(110)", "family": "semiconductors under one contact", "design": {"semiconductor": "InP", "face": "(110)", "contact": "Pt"}, "name": "Pt on InP(110)", "semiconductor": "InP", "semiconductor_face": "(110)", "contact": "Pt", "contact_structure": "fcc", "contact_space_group": "Fm-3m", "spin": "none, so any magnetic order is left out", "terminating_element": null, "segregated_element": null, "method": "Periodic cells of alternating semiconductor and contact, each with two interfaces and its own orientation of the contact, which takes the strain. The learned potential PET-MAD chose each cell's endings and arrangement. Our DFT code then relaxed all but the semiconductor's middle in r²SCAN (PAW, 480 eV). A barrier joins r²SCAN's Fermi level to the bulk's HSE06 band edges through the electrostatic potential in that middle, with spin–orbit coupling in the valence edge. It and the interface energy are means of the cell's two interfaces. The interface energy is against the bulk semiconductor and the strained contact, whose strain energy is the learned potential's, at the chemical potentials given, which are in the middle of any range that is left free, and against the pure element for any added atoms. That with no reservoir has each cell at the potentials that favour it least, of those that the two crystals allow. A relaxation has settled once its forces are under 0.12 eV/Å and the next step promises under 0.03 eV, or once they are under 0.35 eV/Å and two steps have gained under 0.03 eV.", "check_against_measurements": {"summary": "The calculated electron barriers were compared with 84 published values, for cleanly laid metals and a few silicides on 16 semiconductors, and their difference between two semiconductors under one contact was 0.42 eV off (root mean square), or 0.38 eV without two partly finished cases. Diamond, SiC, GaN and ZnO were then set aside, as their barriers had been 0.6 to 1.2 eV off in separate checks of changing the contact, and on the other eleven it was 0.30 eV off, against 0.58 eV for predicting none, with barriers that were 0.16 eV too low on average, and nearly 0.4 eV on ZnS, ZnTe and CdTe. The difference between two contacts on one III–V crystal was worse than predicting none, and so was that between two nitrides or other such compounds on Si or Ge. On Ge, counting a later comparison, six of the seven contacts that were calculated under 0.35 eV measure 0.49 to 0.60. The ordered alloys, InAs, GaSb, AlSb, AlP, BP, BAs, BeTe, CdSe, the polar faces of CdS, compound contacts on any of these but Si and Ge, hole barriers, interface energies and the effect of changing the face are unchecked.", "properties": {"electron barrier": {"bar": "missed, with an error in a change of 0.42 eV, against a bar of 0.40 and 1.50 for predicting no change, once two partly finished cases are counted", "least_change_taken_as_resolved": "0.45 eV"}}, "failed": {"a barrier's change between two contacts on one III–V crystal": "an error in a change of 0.22 eV, against a bar of 0.40 and 0.17 for predicting no change", "a barrier's change between two nitrides or other such compounds on Si or Ge": "an error in a change of 0.36 eV, against a bar of 0.40 and 0.26 for predicting no change"}}, "notes": ["every interface is clean and at 0 K; the search lets the outer 3 to 4 Å of each crystal mix, which for a reactive metal can take up most or all of the contact, as that may be only 11 Å thick", "the search is short and can miss the lowest arrangement, and the barriers have no image lowering or band bending", "the k-mesh is shifted to leave out the zone's centre, so states at a band's very edge aren't sampled; a negative barrier means that the Fermi level lies in the band, and its size is rough", "VASP supplied the band edges' small steps from the k-mesh to the true extrema, and the spin–orbit shift"], "caution": "Some of these results are doubtful; see the notes after them.", "electron_barrier_eV": 0.45, "hole_barrier_eV": 0.88, "hse06_band_gap_eV": 1.34, "interface_energy_J_per_m2": -1.2, "interface_energy_with_no_reservoir_J_per_m2": -1.17, "values_are": "means over the cells", "cells_without_a_result": 0, "barrier_standard_error_eV": 0.07, "barrier_standard_error_is": "from the 0.14 eV by which such a contact's cells usually scatter", "chemical_potentials_against_the_elements_eV": {"In": -0.38, "P": -0.38, "Pt": 0.0}, "cells": [{"contact_face": "(111)", "contact_strains_percent": [3.3, -3.2], "area_angstrom2": 73.9, "formula": "In43P43Pt65", "electron_barrier_eV": 0.39, "hole_barrier_eV": 0.94, "interface_energy_J_per_m2": -1.23, "k_mesh": [4, 4, 1], "largest_force_eV_per_angstrom": 0.095, "relaxation_settled": true, "thickest_mixed_layer_angstrom": 7.2, "contact_atoms": 65, "contact_atoms_over_3.6_angstrom_from_the_semiconductors": 13, "structure_from_the_learned_potential": {"lattice_angstrom": [[4.174, 5.904, 0.0], [-8.349, 5.904, 0.0], [1.614, 1.999, 42.049]], "species": ["P", "Pt", "Pt", "Pt", "Pt", "Pt", "In", "Pt", "Pt", "Pt", "Pt", "P", "P", "Pt", "P", "Pt", "Pt", "In", "In", "Pt", "Pt", "Pt", "Pt", "Pt", "In", "Pt", "P", "P", "Pt", "In", "Pt", "In", "Pt", "P", "Pt", "In", "P", "P", "In", "In", "P", "P", "In", "In", "In", "P", "P", "In", "In", "In", "P", "P", "P", "In", "In", "In", "P", "P", "P", "In", "In", "In", "P", "P", "P", "In", "In", "In", "P", "P", "P", "In", "In", "In", "P", "P", "P", "In", "In", "In", "P", "P", "P", "In", "In", "In", "P", "P", "P", "P", "P", "In", "P", "In", "In", "In", "In", "In", "P", "P", "Pt", "Pt", "Pt", "Pt", "P", "Pt", "Pt", "P", "Pt", "Pt", "Pt", "Pt", "In", "In", "In", "Pt", "Pt", "P", "P", "Pt", "Pt", "Pt", "Pt", "Pt", "Pt", "In", "Pt", "Pt", "Pt", "Pt", "Pt", "Pt", "Pt", "Pt", "Pt", "Pt", "Pt", "Pt", "Pt", "Pt", "Pt", "Pt", "Pt", "Pt", "Pt", "Pt", "Pt", "Pt", "Pt", "Pt", "Pt"], "cartesian_positions_angstrom": [[-3.619, 9.631, -18.196], [-2.635, 6.636, -17.588], [-5.336, 6.089, -17.622], [0.035, 7.15, -17.636], [-1.518, 1.782, -17.617], [-0.752, 4.429, -17.467], [1.828, 5.029, -17.6], [1.163, 2.262, -17.578], [-3.52, 3.873, -17.478], [-3.942, 11.543, -16.972], [-4.554, 8.442, -16.36], [-4.439, 5.154, -15.729], [-1.327, 7.526, -15.893], [-2.063, 9.668, -16.035], [-6.696, 8.045, -15.371], [-2.174, 5.351, -15.142], [0.464, 4.124, -15.002], [-2.037, 2.571, -15.142], [3.063, 4.784, -14.763], [-7.266, 6.117, -14.172], [-4.456, 6.722, -14.083], [0.104, 6.839, -14.264], [-3.32, 9.194, -13.712], [-6.524, 8.494, -12.945], [-2.238, 4.647, -12.564], [-5.272, 4.475, -12.694], [-0.658, 8.138, -12.475], [-0.108, 1.323, -12.421], [-2.321, 1.903, -12.249], [1.202, 5.076, -12.36], [-2.884, 7.238, -11.73], [-4.542, 9.395, -11.397], [-6.78, 6.45, -11.057], [-4.522, 5.784, -10.948], [-0.498, 6.322, -10.873], [-2.104, 2.766, -9.698], [-3.502, 10.771, -9.578], [-0.166, 4.533, -9.452], [-1.917, 8.614, -9.48], [1.582, 2.69, -9.479], [-4.096, 4.381, -9.306], [-2.086, 1.494, -7.397], [-4.188, 11.807, -7.304], [0.016, 5.884, -7.306], [-4.164, 5.918, -7.282], [-2.074, 7.362, -7.267], [-6.25, 7.403, -7.276], [-2.087, 8.855, -5.218], [-6.262, 8.855, -5.218], [-2.087, 2.952, -5.218], [-4.174, 4.428, -5.218], [-4.174, 10.331, -5.218], [0.0, 4.428, -5.218], [-4.174, 5.904, -3.131], [-4.174, 11.807, -3.131], [0.0, 5.904, -3.131], [-2.087, 7.38, -3.131], [-6.262, 7.38, -3.131], [2.087, 7.38, -3.131], [-2.087, 8.855, -1.044], [-6.262, 8.855, -1.044], [-2.087, 2.952, -1.044], [-4.174, 4.428, -1.044], [-4.174, 10.331, -1.044], [0.0, 4.428, -1.044], [-4.174, 5.904, 1.044], [-8.349, 5.904, 1.044], [0.0, 5.904, 1.044], [-2.087, 7.38, 1.044], [-6.262, 7.38, 1.044], [2.087, 7.38, 1.044], [-2.087, 8.855, 3.131], [-6.262, 8.855, 3.131], [-2.087, 2.952, 3.131], [-4.174, 4.428, 3.131], [-4.174, 10.331, 3.131], [0.0, 4.428, 3.131], [-4.174, 5.904, 5.218], [-8.349, 5.904, 5.218], [0.0, 5.904, 5.218], [-2.087, 7.38, 5.218], [-6.262, 7.38, 5.218], [2.087, 7.38, 5.218], [2.022, 3.057, 7.196], [-2.071, 2.958, 7.292], [-2.058, 8.839, 7.308], [-4.152, 10.291, 7.284], [-4.163, 4.428, 7.321], [-0.055, 4.498, 7.429], [-6.266, 7.394, 9.158], [2.042, 7.191, 9.193], [-4.142, 5.983, 9.346], [-2.024, 7.388, 9.401], [-4.137, 11.76, 9.37], [-0.028, 5.712, 9.826], [1.901, 2.985, 11.154], [-2.219, 8.644, 11.61], [-2.217, 2.233, 11.497], [-4.408, 5.383, 11.847], [-3.826, 11.073, 11.892], [2.243, 5.347, 12.439], [-0.189, 6.676, 12.484], [-0.4, 4.042, 12.237], [-6.245, 6.61, 12.704], [-2.391, 5.393, 12.889], [-4.192, 3.433, 13.016], [-4.462, 9.076, 13.063], [0.465, 2.209, 13.499], [-2.273, 7.475, 14.149], [-1.631, 1.577, 14.116], [-2.02, 10.471, 14.634], [-2.648, 4.851, 15.156], [-4.871, 7.019, 15.056], [0.134, 5.496, 14.991], [-4.642, 11.135, 15.1], [1.687, 3.281, 15.114], [0.231, 8.157, 15.501], [-2.264, 8.76, 16.06], [-1.778, 2.745, 16.073], [-0.122, 3.731, 17.249], [-2.958, 10.726, 17.342], [-6.477, 7.489, 17.335], [-1.911, 5.809, 17.597], [-3.82, 7.944, 17.52], [0.768, 6.318, 17.574], [-4.441, 5.11, 17.54], [-5.69, 10.138, 17.455], [-0.815, 1.056, 17.374], [-0.991, 8.42, 17.871], [-6.064, 5.876, 19.767], [-2.648, 9.102, 19.906], [-3.419, 6.391, 19.897], [0.403, 2.08, 19.714], [-4.52, 11.219, 19.738], [-5.314, 8.53, 19.792], [-1.476, 4.157, 19.719], [1.924, 7.464, 19.792], [1.162, 4.749, 19.776], [-4.102, 3.718, 19.983], [-0.732, 6.823, 19.975], [-7.577, 6.42, 22.144], [-4.155, 9.623, 22.144], [-4.891, 6.92, 22.254], [-1.071, 2.671, 22.051], [2.336, 5.822, 22.156], [1.565, 3.172, 22.124], [-2.962, 4.829, 22.194], [0.482, 7.958, 22.177], [-0.315, 5.322, 22.204], [-1.466, 10.138, 22.252], [-2.213, 7.49, 22.186]]}, "structure_relaxed_in_r2scan": {"lattice_angstrom": [[4.174, 5.904, 0.0], [-8.349, 5.904, 0.0], [1.643, 2.069, 42.032]], "species": ["P", "Pt", "Pt", "Pt", "Pt", "Pt", "In", "Pt", "Pt", "Pt", "Pt", "P", "P", "Pt", "P", "Pt", "Pt", "In", "In", "Pt", "Pt", "Pt", "Pt", "Pt", "In", "Pt", "P", "P", "Pt", "In", "Pt", "In", "Pt", "P", "Pt", "In", "P", "P", "In", "In", "P", "P", "In", "In", "In", "P", "P", "In", "In", "In", "P", "P", "P", "In", "In", "In", "P", "P", "P", "In", "In", "In", "P", "P", "P", "In", "In", "In", "P", "P", "P", "In", "In", "In", "P", "P", "P", "In", "In", "In", "P", "P", "P", "In", "In", "In", "P", "P", "P", "P", "P", "In", "P", "In", "In", "In", "In", "In", "P", "P", "Pt", "Pt", "Pt", "Pt", "P", "Pt", "Pt", "P", "Pt", "Pt", "Pt", "Pt", "In", "In", "In", "Pt", "Pt", "P", "P", "Pt", "Pt", "Pt", "Pt", "Pt", "Pt", "In", "Pt", "Pt", "Pt", "Pt", "Pt", "Pt", "Pt", "Pt", "Pt", "Pt", "Pt", "Pt", "Pt", "Pt", "Pt", "Pt", "Pt", "Pt", "Pt", "Pt", "Pt", "Pt", "Pt", "Pt", "Pt"], "cartesian_positions_angstrom": [[-3.598, 9.574, -18.129], [-2.643, 6.589, -17.551], [-5.347, 6.084, -17.624], [0.027, 7.109, -17.641], [-1.525, 1.776, -17.628], [-0.738, 4.384, -17.435], [1.827, 5.005, -17.654], [1.18, 2.254, -17.659], [-3.564, 3.833, -17.523], [-3.946, 11.568, -17.007], [-4.623, 8.436, -16.274], [-4.403, 5.156, -15.762], [-1.315, 7.54, -15.911], [-2.075, 9.676, -16.109], [-6.81, 8.11, -15.423], [-2.17, 5.387, -15.081], [0.398, 4.152, -14.918], [-2.073, 2.614, -15.161], [3.003, 4.879, -14.83], [-7.275, 6.126, -14.238], [-4.476, 6.651, -14.047], [0.084, 6.896, -14.233], [-3.423, 9.206, -13.815], [-6.51, 8.456, -12.989], [-2.222, 4.666, -12.514], [-5.416, 4.415, -12.633], [-0.569, 8.159, -12.425], [-0.082, 1.329, -12.436], [-2.286, 1.93, -12.282], [1.26, 5.072, -12.37], [-2.804, 7.286, -11.712], [-4.532, 9.363, -11.439], [-6.779, 6.46, -11.071], [-4.5, 5.793, -10.989], [-0.426, 6.289, -10.88], [-2.099, 2.785, -9.704], [-3.544, 10.771, -9.608], [-0.15, 4.522, -9.426], [-1.932, 8.682, -9.47], [1.571, 2.666, -9.456], [-4.078, 4.41, -9.323], [-2.086, 1.502, -7.399], [-4.199, 11.799, -7.311], [0.023, 5.896, -7.292], [-4.15, 5.916, -7.279], [-2.068, 7.378, -7.274], [-6.25, 7.382, -7.261], [-2.087, 8.855, -5.218], [-6.262, 8.855, -5.218], [-2.087, 2.952, -5.218], [-4.174, 4.428, -5.218], [-4.174, 10.331, -5.218], [0.0, 4.428, -5.218], [-4.174, 5.904, -3.131], [-4.174, 11.807, -3.131], [0.0, 5.904, -3.131], [-2.087, 7.38, -3.131], [-6.262, 7.38, -3.131], [2.087, 7.38, -3.131], [-2.087, 8.855, -1.044], [-6.262, 8.855, -1.044], [-2.087, 2.952, -1.044], [-4.174, 4.428, -1.044], [-4.174, 10.331, -1.044], [0.0, 4.428, -1.044], [-4.174, 5.904, 1.044], [-8.349, 5.904, 1.044], [0.0, 5.904, 1.044], [-2.087, 7.38, 1.044], [-6.262, 7.38, 1.044], [2.087, 7.38, 1.044], [-2.087, 8.855, 3.131], [-6.262, 8.855, 3.131], [-2.087, 2.952, 3.131], [-4.174, 4.428, 3.131], [-4.174, 10.331, 3.131], [0.0, 4.428, 3.131], [-4.174, 5.904, 5.218], [-8.349, 5.904, 5.218], [0.0, 5.904, 5.218], [-2.087, 7.38, 5.218], [-6.262, 7.38, 5.218], [2.087, 7.38, 5.218], [2.027, 3.062, 7.187], [-2.06, 2.973, 7.276], [-2.061, 8.851, 7.287], [-4.155, 10.304, 7.283], [-4.161, 4.429, 7.316], [-0.046, 4.514, 7.434], [-6.246, 7.41, 9.148], [2.06, 7.232, 9.198], [-4.137, 5.974, 9.342], [-2.034, 7.402, 9.374], [-4.117, 11.792, 9.347], [-0.012, 5.76, 9.809], [1.922, 2.97, 11.165], [-2.183, 8.564, 11.637], [-2.239, 2.188, 11.542], [-4.388, 5.359, 11.845], [-3.883, 11.091, 11.868], [2.197, 5.359, 12.435], [-0.28, 6.627, 12.469], [-0.379, 3.988, 12.302], [-6.277, 6.571, 12.685], [-2.401, 5.353, 12.938], [-4.185, 3.398, 13.038], [-4.419, 9.117, 13.032], [0.484, 2.192, 13.517], [-2.325, 7.439, 14.214], [-1.587, 1.554, 14.156], [-2.084, 10.431, 14.595], [-2.688, 4.843, 15.211], [-4.919, 6.987, 15.084], [0.132, 5.489, 15.057], [-4.674, 11.119, 15.158], [1.662, 3.244, 15.144], [0.251, 8.133, 15.5], [-2.301, 8.779, 16.077], [-1.778, 2.697, 16.098], [-0.155, 3.725, 17.275], [-2.989, 10.706, 17.369], [-6.489, 7.474, 17.378], [-1.909, 5.824, 17.623], [-3.828, 7.961, 17.547], [0.769, 6.303, 17.653], [-4.463, 5.144, 17.593], [-5.707, 10.103, 17.511], [-0.828, 1.027, 17.406], [-0.994, 8.437, 17.848], [-6.06, 5.875, 19.785], [-2.613, 9.102, 19.913], [-3.406, 6.406, 19.907], [0.41, 2.078, 19.736], [-4.526, 11.221, 19.761], [-5.301, 8.519, 19.814], [-1.472, 4.157, 19.722], [1.942, 7.456, 19.831], [1.145, 4.747, 19.835], [-4.083, 3.699, 19.972], [-0.722, 6.835, 19.961], [-7.519, 6.427, 22.174], [-4.115, 9.635, 22.093], [-4.86, 6.942, 22.238], [-1.061, 2.7, 22.04], [2.353, 5.846, 22.117], [1.582, 3.178, 22.099], [-2.947, 4.842, 22.127], [0.478, 7.999, 22.183], [-0.314, 5.372, 22.195], [-1.434, 10.176, 22.272], [-2.194, 7.519, 22.184]]}}, {"contact_face": "(110)", "contact_strains_percent": [-0.1, -0.1], "area_angstrom2": 98.6, "formula": "In54P52Pt81", "electron_barrier_eV": 0.3, "hole_barrier_eV": 1.04, "interface_energy_J_per_m2": -1.02, "rough_electron_barriers_at_the_semiconductors_upper_and_lower_faces_from_the_field_in_its_middle_eV": [0.07, 0.52], "depth_of_the_deepest_atom_whose_bonding_differs_from_the_bulks_angstrom": 4.3, "k_mesh": [4, 2, 1], "largest_force_eV_per_angstrom": 0.095, "relaxation_settled": true, "thickest_mixed_layer_angstrom": 5.5, "contact_atoms": 81, "contact_atoms_over_3.6_angstrom_from_the_semiconductors": 19, "structure_from_the_learned_potential": {"lattice_angstrom": [[8.349, 0.0, 0.0], [0.0, 11.807, 0.0], [-0.523, -4.286, 39.159]], "species": ["Pt", "Pt", "Pt", "Pt", "Pt", "Pt", "Pt", "Pt", "Pt", "Pt", "Pt", "P", "In", "In", "Pt", "Pt", "P", "Pt", "P", "Pt", "Pt", "In", "P", "Pt", "Pt", "Pt", "In", "Pt", "In", "Pt", "Pt", "P", "P", "P", "Pt", "Pt", "Pt", "P", "Pt", "In", "In", "In", "In", "In", "In", "In", "P", "In", "P", "P", "P", "In", "In", "In", "In", "P", "P", "P", "P", "In", "In", "In", "In", "P", "P", "P", "P", "In", "In", "In", "In", "P", "P", "P", "P", "In", "In", "In", "In", "P", "P", "P", "P", "In", "In", "In", "In", "P", "P", "P", "P", "In", "In", "In", "In", "P", "P", "P", "P", "P", "In", "P", "In", "P", "In", "P", "In", "P", "In", "In", "P", "P", "In", "In", "P", "P", "Pt", "Pt", "In", "P", "Pt", "Pt", "In", "P", "Pt", "P", "Pt", "In", "P", "Pt", "Pt", "In", "Pt", "Pt", "In", "Pt", "Pt", "Pt", "Pt", "Pt", "In", "In", "P", "P", "P", "In", "Pt", "In", "Pt", "Pt", "Pt", "Pt", "Pt", "Pt", "Pt", "Pt", "Pt", "Pt", "Pt", "Pt", "Pt", "Pt", "Pt", "Pt", "Pt", "Pt", "Pt", "Pt", "Pt", "Pt", "Pt", "Pt", "Pt", "Pt", "Pt", "Pt", "Pt", "Pt", "Pt", "Pt", "Pt", "Pt", "Pt", "Pt", "Pt", "Pt", "Pt"], "cartesian_positions_angstrom": [[1.738, 3.826, -15.664], [4.521, 7.828, -15.562], [7.326, 7.894, -15.549], [7.298, 11.677, -15.506], [1.719, 7.743, -15.497], [1.726, 0.066, -15.451], [7.384, 3.791, -15.435], [4.55, 0.062, -15.465], [4.562, 3.671, -15.395], [3.08, 9.798, -14.278], [5.914, 5.753, -14.253], [4.925, 1.811, -14.078], [3.234, 5.824, -14.036], [0.393, 9.78, -13.952], [5.948, 9.92, -13.885], [0.71, 5.251, -13.565], [1.174, 1.232, -13.594], [7.242, 1.736, -13.568], [7.629, 6.985, -13.494], [2.676, 2.943, -13.361], [4.701, 7.742, -12.686], [6.57, 4.128, -12.332], [4.144, 9.963, -12.29], [1.959, 11.294, -12.194], [4.148, 1.139, -11.975], [7.383, 8.503, -11.813], [6.623, 11.521, -11.79], [2.255, 6.718, -11.521], [1.531, 4.084, -11.123], [4.202, 3.671, -10.952], [7.813, 2.201, -10.834], [4.35, 7.125, -10.532], [0.224, 7.047, -10.523], [0.918, 0.468, -10.445], [4.075, 10.89, -10.096], [-0.003, 10.256, -9.965], [7.57, 5.061, -9.846], [5.155, 5.259, -9.678], [2.608, 1.775, -9.623], [5.417, 1.72, -9.591], [2.324, 8.871, -9.403], [5.941, 9.077, -9.35], [0.01, 2.97, -8.306], [8.344, 11.418, -7.522], [4.102, 11.532, -7.476], [8.334, 6.0, -7.369], [1.972, 1.418, -7.36], [4.286, 5.956, -7.281], [6.291, 7.533, -7.286], [2.154, 7.364, -7.29], [6.319, 1.325, -7.218], [2.087, 2.952, -5.218], [2.087, 8.855, -5.218], [6.262, 2.952, -5.218], [6.262, 8.855, -5.218], [0.0, 10.331, -5.218], [0.0, 4.428, -5.218], [4.174, 10.331, -5.218], [4.174, 4.428, -5.218], [4.174, 5.904, -3.131], [4.174, 0.0, -3.131], [0.0, 5.904, -3.131], [0.0, 0.0, -3.131], [2.087, 1.476, -3.131], [2.087, 7.38, -3.131], [6.262, 1.476, -3.131], [6.262, 7.38, -3.131], [6.262, 8.855, -1.044], [6.262, 2.952, -1.044], [2.087, 8.855, -1.044], [2.087, 2.952, -1.044], [4.174, 4.428, -1.044], [4.174, 10.331, -1.044], [0.0, 4.428, -1.044], [0.0, 10.331, -1.044], [0.0, 0.0, 1.044], [0.0, 5.904, 1.044], [4.174, 0.0, 1.044], [4.174, 5.904, 1.044], [6.262, 7.38, 1.044], [6.262, 1.476, 1.044], [2.087, 7.38, 1.044], [2.087, 1.476, 1.044], [2.087, 2.952, 3.131], [2.087, 8.855, 3.131], [6.262, 2.952, 3.131], [6.262, 8.855, 3.131], [0.0, 10.331, 3.131], [0.0, 4.428, 3.131], [4.174, 10.331, 3.131], [4.174, 4.428, 3.131], [4.174, 5.904, 5.218], [4.174, 0.0, 5.218], [0.0, 5.904, 5.218], [0.0, 0.0, 5.218], [2.087, 1.476, 5.218], [2.087, 7.38, 5.218], [6.262, 1.476, 5.218], [6.262, 7.38, 5.218], [8.351, 4.296, 7.203], [6.284, 8.852, 7.249], [0.046, 10.311, 7.257], [2.139, 2.902, 7.319], [4.1, 4.521, 7.321], [6.148, 2.984, 7.336], [4.204, 10.307, 7.337], [2.094, 8.816, 7.356], [6.187, 7.236, 9.18], [8.19, 5.638, 9.343], [3.964, 6.043, 9.406], [1.768, 7.396, 9.513], [2.642, 1.603, 9.532], [8.364, 11.293, 9.568], [4.5, 11.482, 9.586], [6.057, 2.433, 9.93], [3.992, 2.945, 10.653], [7.836, 3.504, 10.913], [6.624, 0.555, 11.171], [6.347, 8.512, 11.304], [1.386, 8.164, 11.647], [3.552, 4.904, 11.7], [0.096, 10.063, 11.913], [2.153, 0.004, 11.958], [1.337, 4.325, 11.96], [4.621, 10.444, 12.056], [3.295, 8.671, 12.654], [3.425, 2.26, 12.78], [6.923, 5.298, 12.838], [5.118, 0.792, 12.942], [4.754, 6.942, 13.051], [1.157, 6.325, 13.054], [7.9, 1.823, 13.289], [6.641, 9.044, 13.912], [1.952, 10.053, 14.055], [4.393, 4.216, 14.378], [1.561, 3.884, 14.274], [1.842, 1.083, 14.674], [5.361, 11.293, 14.775], [6.98, 3.618, 15.023], [0.493, 7.889, 15.282], [3.134, 7.013, 15.352], [8.133, 10.705, 15.646], [3.255, 11.33, 15.628], [6.555, 7.56, 15.681], [2.196, 2.811, 16.222], [0.244, 5.36, 16.325], [5.426, 5.628, 16.355], [5.58, 1.604, 16.418], [8.345, 1.547, 16.617], [5.462, 9.344, 16.634], [2.511, 9.392, 16.66], [3.965, 3.476, 17.54], [6.78, 3.61, 17.85], [3.97, 11.458, 17.836], [6.786, 11.368, 17.946], [3.98, 7.369, 17.935], [1.226, 7.348, 17.957], [1.188, 11.37, 18.048], [6.848, 7.416, 18.001], [1.213, 3.531, 18.115], [2.64, 5.442, 19.343], [2.63, 1.547, 19.331], [2.598, 9.388, 19.369], [8.147, 5.486, 19.374], [8.123, 1.517, 19.395], [8.166, 9.371, 19.337], [5.34, 5.409, 19.306], [5.348, 1.564, 19.307], [5.382, 9.431, 19.378], [1.188, 3.506, 20.83], [1.206, 11.376, 20.809], [1.207, 7.427, 20.801], [6.759, 3.502, 20.744], [6.79, 11.354, 20.818], [6.79, 7.449, 20.802], [3.977, 3.482, 20.743], [3.988, 11.396, 20.754], [3.998, 7.423, 20.766], [8.137, 1.544, 22.24], [8.153, 9.378, 22.279], [8.183, 5.5, 22.226], [5.375, 1.501, 22.168], [5.413, 9.422, 22.172], [5.377, 5.502, 22.193], [2.64, 1.518, 22.246], [2.619, 9.407, 22.165], [2.615, 5.502, 22.206]]}, "structure_relaxed_in_r2scan": {"lattice_angstrom": [[8.349, 0.0, 0.0], [0.0, 11.807, 0.0], [-0.532, -4.285, 39.154]], "species": ["Pt", "Pt", "Pt", "Pt", "Pt", "Pt", "Pt", "Pt", "Pt", "Pt", "Pt", "P", "In", "In", "Pt", "Pt", "P", "Pt", "P", "Pt", "Pt", "In", "P", "Pt", "Pt", "Pt", "In", "Pt", "In", "Pt", "Pt", "P", "P", "P", "Pt", "Pt", "Pt", "P", "Pt", "In", "In", "In", "In", "In", "In", "In", "P", "In", "P", "P", "P", "In", "In", "In", "In", "P", "P", "P", "P", "In", "In", "In", "In", "P", "P", "P", "P", "In", "In", "In", "In", "P", "P", "P", "P", "In", "In", "In", "In", "P", "P", "P", "P", "In", "In", "In", "In", "P", "P", "P", "P", "In", "In", "In", "In", "P", "P", "P", "P", "P", "In", "P", "In", "P", "In", "P", "In", "P", "In", "In", "P", "P", "In", "In", "P", "P", "Pt", "Pt", "In", "P", "Pt", "Pt", "In", "P", "Pt", "P", "Pt", "In", "P", "Pt", "Pt", "In", "Pt", "Pt", "In", "Pt", "Pt", "Pt", "Pt", "Pt", "In", "In", "P", "P", "P", "In", "Pt", "In", "Pt", "Pt", "Pt", "Pt", "Pt", "Pt", "Pt", "Pt", "Pt", "Pt", "Pt", "Pt", "Pt", "Pt", "Pt", "Pt", "Pt", "Pt", "Pt", "Pt", "Pt", "Pt", "Pt", "Pt", "Pt", "Pt", "Pt", "Pt", "Pt", "Pt", "Pt", "Pt", "Pt", "Pt", "Pt", "Pt", "Pt", "Pt", "Pt"], "cartesian_positions_angstrom": [[1.764, 3.812, -15.669], [4.55, 7.829, -15.585], [7.344, 7.884, -15.524], [7.296, 11.648, -15.544], [1.733, 7.758, -15.518], [1.702, 0.111, -15.437], [7.418, 3.767, -15.452], [4.555, 0.067, -15.491], [4.56, 3.619, -15.404], [3.102, 9.841, -14.309], [5.918, 5.701, -14.273], [4.889, 1.773, -14.075], [3.223, 5.821, -14.117], [0.394, 9.788, -13.986], [5.934, 9.906, -13.889], [0.669, 5.303, -13.616], [1.152, 1.242, -13.569], [7.212, 1.718, -13.603], [7.554, 6.998, -13.457], [2.686, 2.928, -13.374], [4.713, 7.701, -12.715], [6.608, 4.102, -12.331], [4.132, 9.887, -12.298], [1.949, 11.308, -12.221], [4.161, 1.151, -11.949], [7.45, 8.506, -11.787], [6.606, 11.508, -11.842], [2.284, 6.692, -11.636], [1.487, 4.086, -11.185], [4.204, 3.679, -10.923], [7.8, 2.122, -10.872], [4.339, 7.091, -10.547], [0.301, 7.004, -10.549], [0.958, 0.468, -10.434], [4.025, 10.811, -10.118], [-0.036, 10.329, -9.947], [7.601, 5.073, -9.849], [5.175, 5.262, -9.674], [2.587, 1.827, -9.639], [5.403, 1.69, -9.583], [2.255, 8.832, -9.422], [5.927, 9.023, -9.404], [0.011, 2.977, -8.355], [8.346, 11.456, -7.504], [4.072, 11.499, -7.5], [8.339, 5.981, -7.363], [1.988, 1.439, -7.356], [4.286, 5.951, -7.29], [6.292, 7.534, -7.294], [2.155, 7.36, -7.282], [6.279, 1.306, -7.21], [2.087, 2.952, -5.218], [2.087, 8.855, -5.218], [6.262, 2.952, -5.218], [6.262, 8.855, -5.218], [0.0, 10.331, -5.218], [0.0, 4.428, -5.218], [4.174, 10.331, -5.218], [4.174, 4.428, -5.218], [4.174, 5.904, -3.131], [4.174, 0.0, -3.131], [0.0, 5.904, -3.131], [0.0, 0.0, -3.131], [2.087, 1.476, -3.131], [2.087, 7.38, -3.131], [6.262, 1.476, -3.131], [6.262, 7.38, -3.131], [6.262, 8.855, -1.044], [6.262, 2.952, -1.044], [2.087, 8.855, -1.044], [2.087, 2.952, -1.044], [4.174, 4.428, -1.044], [4.174, 10.331, -1.044], [0.0, 4.428, -1.044], [0.0, 10.331, -1.044], [0.0, 0.0, 1.044], [0.0, 5.904, 1.044], [4.174, 0.0, 1.044], [4.174, 5.904, 1.044], [6.262, 7.38, 1.044], [6.262, 1.476, 1.044], [2.087, 7.38, 1.044], [2.087, 1.476, 1.044], [2.087, 2.952, 3.131], [2.087, 8.855, 3.131], [6.262, 2.952, 3.131], [6.262, 8.855, 3.131], [0.0, 10.331, 3.131], [0.0, 4.428, 3.131], [4.174, 10.331, 3.131], [4.174, 4.428, 3.131], [4.174, 5.904, 5.218], [4.174, 0.0, 5.218], [0.0, 5.904, 5.218], [0.0, 0.0, 5.218], [2.087, 1.476, 5.218], [2.087, 7.38, 5.218], [6.262, 1.476, 5.218], [6.262, 7.38, 5.218], [8.349, 4.306, 7.212], [6.268, 8.861, 7.245], [0.043, 10.296, 7.244], [2.138, 2.904, 7.336], [4.101, 4.515, 7.315], [6.154, 2.979, 7.35], [4.197, 10.326, 7.335], [2.102, 8.813, 7.357], [6.171, 7.271, 9.202], [8.171, 5.684, 9.331], [3.961, 6.034, 9.408], [1.767, 7.397, 9.511], [2.687, 1.631, 9.597], [8.291, 11.232, 9.548], [4.493, 11.482, 9.604], [6.108, 2.464, 9.936], [4.054, 2.951, 10.697], [7.879, 3.576, 10.901], [6.636, 0.554, 11.16], [6.278, 8.513, 11.357], [1.384, 8.155, 11.657], [3.581, 4.907, 11.721], [0.076, 10.029, 11.892], [2.053, 0.063, 11.934], [1.371, 4.332, 11.992], [4.557, 10.472, 12.061], [3.306, 8.666, 12.63], [3.48, 2.206, 12.83], [6.894, 5.283, 12.83], [5.186, 0.776, 12.951], [4.757, 6.921, 13.105], [1.099, 6.325, 13.055], [7.954, 1.86, 13.25], [6.625, 9.068, 13.947], [2.018, 10.105, 14.013], [4.393, 4.212, 14.404], [1.576, 3.933, 14.316], [1.883, 1.118, 14.737], [5.329, 11.302, 14.788], [6.991, 3.604, 15.034], [0.473, 7.942, 15.264], [3.117, 7.001, 15.352], [8.148, 10.74, 15.612], [3.238, 11.331, 15.664], [6.562, 7.555, 15.696], [2.256, 2.862, 16.223], [0.265, 5.354, 16.348], [5.473, 5.627, 16.345], [5.546, 1.601, 16.439], [8.266, 1.501, 16.628], [5.467, 9.344, 16.622], [2.515, 9.378, 16.639], [3.991, 3.516, 17.554], [6.795, 3.589, 17.885], [3.951, 11.461, 17.834], [6.771, 11.36, 17.973], [3.986, 7.351, 17.92], [1.238, 7.326, 17.913], [1.164, 11.346, 18.042], [6.86, 7.418, 17.997], [1.238, 3.472, 18.108], [2.639, 5.427, 19.348], [2.632, 1.52, 19.356], [2.601, 9.366, 19.355], [8.172, 5.466, 19.361], [8.127, 1.505, 19.415], [8.168, 9.359, 19.355], [5.354, 5.398, 19.298], [5.352, 1.562, 19.31], [5.384, 9.416, 19.372], [1.202, 3.498, 20.824], [1.202, 11.362, 20.794], [1.208, 7.417, 20.782], [6.769, 3.493, 20.761], [6.789, 11.355, 20.827], [6.782, 7.421, 20.774], [3.989, 3.475, 20.74], [3.989, 11.386, 20.74], [3.994, 7.41, 20.745], [8.142, 1.556, 22.244], [8.158, 9.371, 22.244], [8.18, 5.485, 22.197], [5.379, 1.486, 22.165], [5.402, 9.406, 22.158], [5.368, 5.487, 22.156], [2.63, 1.517, 22.225], [2.613, 9.387, 22.134], [2.601, 5.502, 22.181]]}}, {"contact_face": "(110)", "contact_strains_percent": [-0.1, -0.1], "area_angstrom2": 98.6, "formula": "In52P52Pt82", "electron_barrier_eV": 0.51, "hole_barrier_eV": 0.83, "interface_energy_J_per_m2": -1.03, "rough_electron_barriers_at_the_semiconductors_upper_and_lower_faces_from_the_field_in_its_middle_eV": [0.42, 0.59], "depth_of_the_deepest_atom_whose_bonding_differs_from_the_bulks_angstrom": 4.4, "k_mesh": [4, 2, 1], "largest_force_eV_per_angstrom": 0.078, "relaxation_settled": true, "thickest_mixed_layer_angstrom": 5.5, "contact_atoms": 82, "contact_atoms_over_3.6_angstrom_from_the_semiconductors": 19, "structure_from_the_learned_potential": {"lattice_angstrom": [[8.349, 0.0, 0.0], [0.0, 11.807, 0.0], [2.838, -2.922, 38.941]], "species": ["Pt", "Pt", "Pt", "Pt", "Pt", "Pt", "Pt", "Pt", "Pt", "P", "Pt", "Pt", "Pt", "Pt", "Pt", "P", "P", "Pt", "In", "In", "In", "Pt", "Pt", "P", "Pt", "In", "Pt", "Pt", "Pt", "Pt", "Pt", "Pt", "P", "P", "P", "Pt", "In", "Pt", "Pt", "In", "In", "In", "P", "In", "In", "P", "In", "P", "P", "P", "In", "P", "In", "P", "P", "In", "In", "In", "P", "In", "In", "In", "In", "P", "P", "P", "P", "In", "In", "In", "In", "P", "P", "P", "P", "In", "In", "In", "In", "P", "P", "P", "P", "In", "In", "In", "In", "P", "P", "P", "P", "In", "In", "In", "In", "P", "P", "P", "P", "In", "In", "In", "In", "P", "P", "P", "P", "In", "P", "P", "In", "In", "P", "P", "In", "Pt", "In", "P", "In", "Pt", "In", "P", "Pt", "Pt", "P", "In", "Pt", "In", "Pt", "Pt", "Pt", "Pt", "In", "P", "Pt", "Pt", "Pt", "P", "Pt", "Pt", "P", "In", "In", "Pt", "Pt", "Pt", "Pt", "Pt", "P", "P", "Pt", "Pt", "Pt", "Pt", "Pt", "Pt", "Pt", "Pt", "Pt", "Pt", "Pt", "Pt", "Pt", "Pt", "Pt", "Pt", "Pt", "Pt", "Pt", "Pt", "Pt", "Pt", "Pt", "Pt", "Pt", "Pt", "Pt", "Pt", "Pt", "Pt", "Pt", "Pt", "Pt", "Pt", "Pt", "Pt"], "cartesian_positions_angstrom": [[4.346, 2.242, -17.903], [8.141, 3.522, -17.739], [3.49, 4.89, -17.723], [6.162, 8.895, -17.578], [7.242, 6.222, -17.634], [2.594, 7.623, -17.46], [5.264, 11.474, -17.447], [0.586, 0.725, -17.424], [2.736, 10.581, -16.581], [0.441, 7.63, -16.629], [0.056, 9.844, -16.444], [2.075, 2.843, -16.472], [5.041, 6.782, -16.203], [1.172, 5.457, -16.13], [5.88, 3.981, -16.25], [5.585, 1.685, -16.097], [2.086, 0.711, -15.595], [7.159, 0.257, -15.403], [4.964, 9.655, -15.235], [8.093, 3.364, -14.861], [3.494, 4.768, -14.917], [2.922, 7.635, -14.731], [3.887, 1.919, -14.597], [6.196, 6.489, -14.264], [0.11, 7.156, -14.244], [1.646, 10.019, -14.12], [7.304, 9.854, -13.675], [0.786, 0.955, -13.682], [5.453, 0.036, -13.266], [5.691, 4.343, -13.374], [1.397, 4.951, -13.162], [4.891, 7.874, -12.847], [8.252, 8.314, -12.27], [5.05, 2.217, -12.477], [1.252, 2.841, -12.265], [2.181, 8.111, -12.078], [3.847, 10.36, -11.801], [7.295, 2.322, -11.959], [3.003, 1.414, -11.936], [3.634, 5.711, -11.735], [7.674, 11.522, -11.56], [7.579, 5.197, -11.516], [6.494, 7.538, -11.236], [2.028, 8.734, -9.504], [2.304, 2.82, -9.567], [4.275, 4.466, -9.508], [6.4, 2.92, -9.434], [8.341, 10.385, -9.351], [4.125, 10.245, -9.255], [0.171, 4.359, -9.28], [6.267, 8.931, -9.097], [2.083, 7.382, -7.324], [4.14, 5.854, -7.363], [6.24, 1.48, -7.325], [2.098, 1.513, -7.349], [4.147, 11.834, -7.29], [8.357, 0.05, -7.297], [0.04, 5.89, -7.289], [6.264, 7.284, -7.199], [2.087, 2.952, -5.218], [2.087, 8.855, -5.218], [6.262, 2.952, -5.218], [6.262, 8.855, -5.218], [0.0, 10.331, -5.218], [0.0, 4.428, -5.218], [4.174, 10.331, -5.218], [4.174, 4.428, -5.218], [4.174, 5.904, -3.131], [4.174, 0.0, -3.131], [0.0, 5.904, -3.131], [0.0, 0.0, -3.131], [2.087, 1.476, -3.131], [2.087, 7.38, -3.131], [6.262, 1.476, -3.131], [6.262, 7.38, -3.131], [6.262, 8.855, -1.044], [6.262, 2.952, -1.044], [2.087, 8.855, -1.044], [2.087, 2.952, -1.044], [4.174, 4.428, -1.044], [4.174, 10.331, -1.044], [0.0, 4.428, -1.044], [0.0, 10.331, -1.044], [0.0, 0.0, 1.044], [0.0, 5.904, 1.044], [4.174, 0.0, 1.044], [4.174, 5.904, 1.044], [6.262, 7.38, 1.044], [6.262, 1.476, 1.044], [2.087, 7.38, 1.044], [2.087, 1.476, 1.044], [2.087, 2.952, 3.131], [2.087, 8.855, 3.131], [6.262, 2.952, 3.131], [6.262, 8.855, 3.131], [0.0, 10.331, 3.131], [0.0, 4.428, 3.131], [4.174, 10.331, 3.131], [4.174, 4.428, 3.131], [4.174, 5.904, 5.218], [4.174, 0.0, 5.218], [0.0, 5.904, 5.218], [0.0, 0.0, 5.218], [2.087, 1.476, 5.218], [2.087, 7.38, 5.218], [6.262, 1.476, 5.218], [6.262, 7.38, 5.218], [2.163, 9.063, 7.06], [8.052, 4.401, 7.142], [4.034, 4.2, 7.23], [1.772, 2.918, 7.31], [6.566, 8.901, 7.318], [0.214, 10.584, 7.38], [4.417, 10.328, 7.409], [6.134, 2.659, 7.456], [1.426, 11.504, 9.313], [7.81, 5.62, 9.303], [0.441, 1.748, 9.27], [4.266, 0.256, 9.444], [3.218, 9.33, 9.523], [4.365, 4.909, 9.61], [1.387, 7.857, 9.623], [7.346, 8.196, 9.738], [6.465, 1.799, 9.985], [5.161, 8.314, 10.373], [7.375, 11.031, 10.542], [1.956, 5.844, 10.538], [0.706, 3.468, 11.241], [6.466, 4.577, 11.387], [1.029, 9.235, 11.503], [4.93, 10.247, 11.607], [4.357, 6.66, 11.686], [2.237, 11.685, 11.834], [5.261, 2.652, 11.886], [3.33, 3.893, 11.901], [8.25, 6.741, 12.133], [7.221, 1.671, 12.738], [6.163, 11.44, 13.273], [1.677, 2.031, 13.273], [2.127, 5.856, 13.426], [8.065, 8.655, 13.379], [3.144, 8.458, 13.305], [6.175, 6.297, 13.694], [4.033, 11.691, 13.824], [8.024, 4.274, 13.802], [4.251, 2.574, 14.086], [5.885, 9.124, 14.076], [1.265, 10.27, 14.127], [3.342, 4.684, 14.876], [0.251, 1.229, 14.836], [7.243, 11.202, 15.364], [5.505, 4.585, 15.581], [6.53, 2.101, 15.464], [4.339, 7.164, 15.482], [1.629, 3.375, 15.706], [8.107, 8.435, 15.657], [0.667, 5.938, 15.698], [3.486, 9.755, 15.688], [2.424, 0.623, 15.706], [7.681, 4.027, 17.135], [4.023, 2.573, 16.974], [0.254, 1.37, 17.164], [6.683, 6.578, 17.052], [3.074, 5.295, 17.125], [5.743, 9.155, 17.006], [2.065, 7.859, 17.05], [4.912, 0.007, 16.86], [1.146, 10.42, 17.046], [5.378, 4.642, 18.539], [1.704, 3.317, 18.51], [6.295, 2.012, 18.383], [4.416, 7.208, 18.573], [0.716, 5.96, 18.524], [3.467, 9.766, 18.529], [8.05, 8.539, 18.493], [2.585, 0.617, 18.432], [7.163, 11.128, 18.3], [3.104, 5.329, 19.975], [7.686, 3.996, 19.955], [4.022, 2.632, 19.819], [2.073, 7.869, 19.986], [6.698, 6.616, 20.037], [1.206, 10.454, 19.885], [5.73, 9.143, 19.924], [0.311, 1.353, 19.878], [4.884, -0.016, 19.718]]}, "structure_relaxed_in_r2scan": {"lattice_angstrom": [[8.349, 0.0, 0.0], [0.0, 11.807, 0.0], [2.823, -2.898, 38.935]], "species": ["Pt", "Pt", "Pt", "Pt", "Pt", "Pt", "Pt", "Pt", "Pt", "P", "Pt", "Pt", "Pt", "Pt", "Pt", "P", "P", "Pt", "In", "In", "In", "Pt", "Pt", "P", "Pt", "In", "Pt", "Pt", "Pt", "Pt", "Pt", "Pt", "P", "P", "P", "Pt", "In", "Pt", "Pt", "In", "In", "In", "P", "In", "In", "P", "In", "P", "P", "P", "In", "P", "In", "P", "P", "In", "In", "In", "P", "In", "In", "In", "In", "P", "P", "P", "P", "In", "In", "In", "In", "P", "P", "P", "P", "In", "In", "In", "In", "P", "P", "P", "P", "In", "In", "In", "In", "P", "P", "P", "P", "In", "In", "In", "In", "P", "P", "P", "P", "In", "In", "In", "In", "P", "P", "P", "P", "In", "P", "P", "In", "In", "P", "P", "In", "Pt", "In", "P", "In", "Pt", "In", "P", "Pt", "Pt", "P", "In", "Pt", "In", "Pt", "Pt", "Pt", "Pt", "In", "P", "Pt", "Pt", "Pt", "P", "Pt", "Pt", "P", "In", "In", "Pt", "Pt", "Pt", "Pt", "Pt", "P", "P", "Pt", "Pt", "Pt", "Pt", "Pt", "Pt", "Pt", "Pt", "Pt", "Pt", "Pt", "Pt", "Pt", "Pt", "Pt", "Pt", "Pt", "Pt", "Pt", "Pt", "Pt", "Pt", "Pt", "Pt", "Pt", "Pt", "Pt", "Pt", "Pt", "Pt", "Pt", "Pt", "Pt", "Pt", "Pt", "Pt"], "cartesian_positions_angstrom": [[4.353, 2.196, -17.909], [8.13, 3.499, -17.756], [3.51, 4.867, -17.736], [6.14, 8.89, -17.548], [7.25, 6.21, -17.634], [2.58, 7.586, -17.441], [5.24, 11.442, -17.468], [0.592, 0.716, -17.434], [2.726, 10.67, -16.605], [0.43, 7.612, -16.622], [0.054, 9.829, -16.503], [2.091, 2.831, -16.512], [5.07, 6.751, -16.187], [1.179, 5.429, -16.164], [5.893, 3.939, -16.257], [5.581, 1.648, -16.12], [2.086, 0.752, -15.563], [7.164, 0.249, -15.452], [4.921, 9.675, -15.227], [8.104, 3.328, -14.887], [3.498, 4.766, -14.929], [2.949, 7.647, -14.734], [3.924, 1.94, -14.604], [6.212, 6.51, -14.232], [0.14, 7.148, -14.26], [1.618, 10.008, -14.172], [7.285, 9.83, -13.658], [0.764, 0.947, -13.694], [5.456, 0.045, -13.321], [5.682, 4.35, -13.359], [1.378, 4.909, -13.191], [4.863, 7.826, -12.829], [8.267, 8.289, -12.275], [5.058, 2.206, -12.462], [1.225, 2.812, -12.264], [2.171, 8.123, -12.072], [3.823, 10.354, -11.855], [7.284, 2.287, -11.961], [3.001, 1.41, -11.978], [3.593, 5.682, -11.731], [7.667, 11.49, -11.556], [7.599, 5.182, -11.516], [6.499, 7.533, -11.238], [2.03, 8.742, -9.497], [2.315, 2.829, -9.58], [4.278, 4.485, -9.492], [6.401, 2.909, -9.439], [8.343, 10.398, -9.344], [4.123, 10.265, -9.294], [0.17, 4.365, -9.271], [6.268, 8.938, -9.109], [2.077, 7.391, -7.317], [4.131, 5.871, -7.346], [6.237, 1.484, -7.321], [2.104, 1.512, -7.358], [4.152, 11.826, -7.297], [8.354, 0.062, -7.284], [0.033, 5.899, -7.282], [6.256, 7.298, -7.207], [2.087, 2.952, -5.218], [2.087, 8.855, -5.218], [6.262, 2.952, -5.218], [6.262, 8.855, -5.218], [0.0, 10.331, -5.218], [0.0, 4.428, -5.218], [4.174, 10.331, -5.218], [4.174, 4.428, -5.218], [4.174, 5.904, -3.131], [4.174, 0.0, -3.131], [0.0, 5.904, -3.131], [0.0, 0.0, -3.131], [2.087, 1.476, -3.131], [2.087, 7.38, -3.131], [6.262, 1.476, -3.131], [6.262, 7.38, -3.131], [6.262, 8.855, -1.044], [6.262, 2.952, -1.044], [2.087, 8.855, -1.044], [2.087, 2.952, -1.044], [4.174, 4.428, -1.044], [4.174, 10.331, -1.044], [0.0, 4.428, -1.044], [0.0, 10.331, -1.044], [0.0, 0.0, 1.044], [0.0, 5.904, 1.044], [4.174, 0.0, 1.044], [4.174, 5.904, 1.044], [6.262, 7.38, 1.044], [6.262, 1.476, 1.044], [2.087, 7.38, 1.044], [2.087, 1.476, 1.044], [2.087, 2.952, 3.131], [2.087, 8.855, 3.131], [6.262, 2.952, 3.131], [6.262, 8.855, 3.131], [0.0, 10.331, 3.131], [0.0, 4.428, 3.131], [4.174, 10.331, 3.131], [4.174, 4.428, 3.131], [4.174, 5.904, 5.218], [4.174, 0.0, 5.218], [0.0, 5.904, 5.218], [0.0, 0.0, 5.218], [2.087, 1.476, 5.218], [2.087, 7.38, 5.218], [6.262, 1.476, 5.218], [6.262, 7.38, 5.218], [2.187, 9.058, 7.069], [8.03, 4.395, 7.131], [4.018, 4.2, 7.236], [1.744, 2.924, 7.301], [6.564, 8.909, 7.318], [0.224, 10.568, 7.38], [4.406, 10.344, 7.417], [6.125, 2.65, 7.45], [1.402, 11.474, 9.372], [7.796, 5.625, 9.276], [0.444, 1.737, 9.242], [4.236, 0.224, 9.49], [3.194, 9.259, 9.586], [4.417, 4.898, 9.595], [1.352, 7.828, 9.646], [7.308, 8.192, 9.75], [6.428, 1.784, 9.969], [5.164, 8.294, 10.453], [7.366, 11.035, 10.633], [1.917, 5.79, 10.518], [0.702, 3.397, 11.206], [6.513, 4.557, 11.387], [0.987, 9.222, 11.508], [4.899, 10.229, 11.642], [4.258, 6.623, 11.66], [2.252, 11.661, 11.905], [5.303, 2.651, 11.882], [3.349, 3.845, 11.855], [8.233, 6.762, 12.12], [7.219, 1.702, 12.794], [6.214, 11.418, 13.297], [1.692, 2.075, 13.285], [2.067, 5.792, 13.403], [8.076, 8.639, 13.422], [3.134, 8.381, 13.355], [6.096, 6.303, 13.639], [4.104, 11.707, 13.889], [8.012, 4.348, 13.806], [4.268, 2.601, 14.081], [5.922, 9.14, 14.102], [1.285, 10.24, 14.143], [3.321, 4.705, 14.882], [0.23, 1.292, 14.846], [7.276, 11.236, 15.404], [5.492, 4.599, 15.6], [6.485, 2.074, 15.531], [4.424, 7.192, 15.567], [1.648, 3.355, 15.74], [8.142, 8.41, 15.678], [0.708, 5.921, 15.74], [3.507, 9.743, 15.692], [2.375, 0.628, 15.679], [7.677, 4.023, 17.134], [4.038, 2.568, 16.991], [0.248, 1.394, 17.17], [6.718, 6.566, 17.106], [3.109, 5.271, 17.14], [5.772, 9.169, 17.043], [2.106, 7.857, 17.079], [4.9, -0.007, 16.851], [1.156, 10.425, 17.046], [5.391, 4.633, 18.584], [1.703, 3.33, 18.527], [6.293, 2.005, 18.417], [4.414, 7.226, 18.567], [0.727, 5.95, 18.548], [3.47, 9.81, 18.52], [8.08, 8.529, 18.497], [2.593, 0.644, 18.417], [7.178, 11.141, 18.292], [3.08, 5.339, 19.989], [7.679, 3.994, 19.959], [4.023, 2.64, 19.832], [2.069, 7.888, 19.956], [6.666, 6.611, 20.032], [1.203, 10.472, 19.851], [5.736, 9.152, 19.888], [0.317, 1.342, 19.869], [4.888, -0.008, 19.689]]}}, {"contact_face": "(110)", "contact_strains_percent": [5.9, 5.9], "area_angstrom2": 49.3, "formula": "In23P24Pt41", "electron_barrier_eV": 0.61, "hole_barrier_eV": 0.72, "interface_energy_J_per_m2": -1.52, "rough_electron_barriers_at_the_semiconductors_upper_and_lower_faces_from_the_field_in_its_middle_eV": [0.55, 0.68], "depth_of_the_deepest_atom_whose_bonding_differs_from_the_bulks_angstrom": 4.1, "k_mesh": [4, 4, 1], "largest_force_eV_per_angstrom": 0.065, "relaxation_settled": true, "thickest_mixed_layer_angstrom": 5.9, "contact_atoms": 41, "contact_atoms_over_3.6_angstrom_from_the_semiconductors": 2, "structure_from_the_learned_potential": {"lattice_angstrom": [[4.174, 5.904, 0.0], [-4.174, 5.904, 0.0], [2.619, 1.241, 35.949]], "species": ["Pt", "Pt", "Pt", "Pt", "P", "P", "In", "Pt", "Pt", "Pt", "Pt", "In", "In", "P", "Pt", "Pt", "Pt", "Pt", "Pt", "P", "P", "In", "In", "P", "In", "In", "P", "P", "In", "In", "P", "P", "In", "In", "P", "P", "In", "In", "P", "P", "In", "In", "P", "P", "In", "In", "P", "P", "P", "In", "P", "In", "In", "In", "Pt", "Pt", "P", "P", "Pt", "Pt", "In", "Pt", "Pt", "Pt", "P", "In", "Pt", "Pt", "Pt", "Pt", "Pt", "P", "Pt", "Pt", "Pt", "Pt", "Pt", "Pt", "Pt", "Pt", "Pt", "Pt", "Pt", "Pt", "Pt", "Pt", "Pt", "Pt"], "cartesian_positions_angstrom": [[3.472, 5.99, -14.607], [-0.483, 8.939, -14.314], [-0.859, 5.926, -14.324], [-0.858, 3.057, -14.24], [1.427, 3.173, -14.346], [-3.001, 5.074, -13.663], [1.403, 7.021, -13.238], [-3.112, 7.235, -12.782], [1.121, 4.397, -12.341], [1.456, 9.458, -12.019], [-1.029, 8.54, -11.605], [-1.1, 5.748, -11.404], [-0.515, 2.413, -10.85], [2.716, 4.578, -10.532], [1.48, 6.595, -10.513], [-3.804, 5.801, -10.288], [-1.835, 4.349, -9.115], [1.129, 3.676, -9.129], [-0.867, 7.3, -9.087], [1.31, 8.223, -8.804], [-2.464, 7.954, -7.614], [-3.948, 5.8, -7.526], [0.097, 5.47, -7.452], [2.107, 7.117, -7.108], [-2.087, 8.855, -5.218], [-2.087, 2.952, -5.218], [0.0, 10.331, -5.218], [0.0, 4.428, -5.218], [-4.174, 5.904, -3.131], [0.0, 5.904, -3.131], [-2.087, 7.38, -3.131], [2.087, 7.38, -3.131], [-2.087, 8.855, -1.044], [-2.087, 2.952, -1.044], [0.0, 10.331, -1.044], [0.0, 4.428, -1.044], [-4.174, 5.904, 1.044], [0.0, 5.904, 1.044], [-2.087, 7.38, 1.044], [2.087, 7.38, 1.044], [-2.087, 8.855, 3.131], [-2.087, 2.952, 3.131], [0.0, 10.331, 3.131], [0.0, 4.428, 3.131], [-4.174, 5.904, 5.218], [0.0, 5.904, 5.218], [-2.087, 7.38, 5.218], [2.087, 7.38, 5.218], [0.075, 4.307, 7.126], [-2.124, 3.038, 7.318], [-0.07, 10.362, 7.35], [-2.11, 8.606, 7.439], [0.54, 5.798, 9.161], [-3.604, 6.151, 9.369], [2.835, 4.376, 9.527], [-1.479, 7.496, 9.798], [2.261, 8.658, 9.976], [0.203, 8.708, 10.717], [-1.423, 4.83, 10.776], [2.679, 6.729, 11.145], [1.017, 3.655, 11.415], [0.168, 10.45, 12.073], [0.012, 6.868, 12.133], [-2.835, 7.082, 12.367], [-0.764, 1.279, 13.384], [-1.611, 4.744, 13.41], [1.965, 5.252, 13.382], [-1.01, 8.727, 13.96], [0.322, 3.136, 14.299], [-3.946, 5.488, 14.69], [0.076, 6.298, 14.885], [0.657, 8.551, 15.446], [1.982, 4.48, 16.093], [2.598, 7.362, 15.722], [-1.918, 4.251, 16.041], [-2.249, 7.199, 15.98], [-0.062, 5.774, 17.48], [-0.34, 8.687, 17.43], [4.131, 5.668, 17.401], [0.118, 2.894, 17.33], [-2.242, 7.099, 18.67], [2.013, 4.402, 18.826], [2.005, 7.387, 18.538], [-2.24, 4.231, 18.803], [-0.112, 2.88, 20.027], [-0.11, 5.665, 20.111], [-0.078, 8.612, 20.096], [3.878, 6.072, 20.092]]}, "structure_relaxed_in_r2scan": {"lattice_angstrom": [[4.174, 5.904, 0.0], [-4.174, 5.904, 0.0], [2.481, 0.944, 35.987]], "species": ["Pt", "Pt", "Pt", "Pt", "P", "P", "In", "Pt", "Pt", "Pt", "Pt", "In", "In", "P", "Pt", "Pt", "Pt", "Pt", "Pt", "P", "P", "In", "In", "P", "In", "In", "P", "P", "In", "In", "P", "P", "In", "In", "P", "P", "In", "In", "P", "P", "In", "In", "P", "P", "In", "In", "P", "P", "P", "In", "P", "In", "In", "In", "Pt", "Pt", "P", "P", "Pt", "Pt", "In", "Pt", "Pt", "Pt", "P", "In", "Pt", "Pt", "Pt", "Pt", "Pt", "P", "Pt", "Pt", "Pt", "Pt", "Pt", "Pt", "Pt", "Pt", "Pt", "Pt", "Pt", "Pt", "Pt", "Pt", "Pt", "Pt"], "cartesian_positions_angstrom": [[3.539, 6.242, -14.538], [-0.525, 8.978, -14.46], [-0.809, 6.086, -14.342], [-0.869, 3.287, -14.307], [1.41, 3.289, -14.44], [-2.91, 5.355, -13.656], [1.43, 7.352, -13.28], [-3.044, 7.527, -12.747], [1.087, 4.701, -12.507], [1.559, 9.8, -11.982], [-0.956, 8.921, -11.663], [-1.067, 6.102, -11.352], [-0.36, 2.676, -10.748], [2.327, 4.799, -10.511], [1.512, 6.992, -10.593], [-4.055, 5.853, -10.41], [-1.874, 4.558, -9.215], [1.377, 3.542, -8.896], [-0.773, 7.53, -9.062], [1.348, 8.424, -8.745], [-2.416, 7.692, -7.44], [-4.026, 5.702, -7.598], [0.082, 5.459, -7.528], [2.108, 7.157, -7.142], [-2.087, 8.855, -5.218], [-2.087, 2.952, -5.218], [0.0, 10.331, -5.218], [0.0, 4.428, -5.218], [-4.174, 5.904, -3.131], [0.0, 5.904, -3.131], [-2.087, 7.38, -3.131], [2.087, 7.38, -3.131], [-2.087, 8.855, -1.044], [-2.087, 2.952, -1.044], [0.0, 10.331, -1.044], [0.0, 4.428, -1.044], [-4.174, 5.904, 1.044], [0.0, 5.904, 1.044], [-2.087, 7.38, 1.044], [2.087, 7.38, 1.044], [-2.087, 8.855, 3.131], [-2.087, 2.952, 3.131], [0.0, 10.331, 3.131], [0.0, 4.428, 3.131], [-4.174, 5.904, 5.218], [0.0, 5.904, 5.218], [-2.087, 7.38, 5.218], [2.087, 7.38, 5.218], [0.057, 4.32, 7.138], [-2.131, 3.032, 7.317], [-0.071, 10.373, 7.36], [-2.096, 8.641, 7.422], [0.574, 5.757, 9.196], [-3.571, 6.146, 9.422], [2.855, 4.367, 9.584], [-1.439, 7.516, 9.781], [2.304, 8.621, 9.968], [0.271, 8.673, 10.751], [-1.398, 4.822, 10.783], [2.733, 6.721, 11.196], [1.031, 3.664, 11.478], [0.194, 10.373, 12.17], [0.049, 6.873, 12.154], [-2.822, 7.078, 12.399], [-0.74, 1.259, 13.431], [-1.568, 4.756, 13.424], [2.014, 5.243, 13.425], [-0.978, 8.674, 14.041], [0.364, 3.112, 14.305], [-3.904, 5.506, 14.738], [0.129, 6.272, 14.947], [0.711, 8.566, 15.506], [1.959, 4.488, 16.127], [2.625, 7.36, 15.727], [-1.862, 4.252, 16.027], [-2.211, 7.142, 16.055], [-0.117, 5.796, 17.545], [-0.362, 8.684, 17.424], [4.161, 5.61, 17.426], [0.165, 2.851, 17.328], [-2.276, 7.057, 18.766], [1.934, 4.409, 18.854], [2.064, 7.274, 18.47], [-2.263, 4.09, 18.741], [-0.121, 2.784, 20.009], [-0.35, 5.542, 20.187], [-0.132, 8.434, 20.065], [3.826, 5.985, 20.171]]}}], "notes_on_the_results": {"notes": ["at electron barriers under 0.09 eV the Fermi level is inside r²SCAN's own conduction band, whose electrons may hold the barrier up", "in all of its cells the two crystals have mixed, so the interface isn't abrupt: the barrier there is that of the mixed layer found, and not of the contact's own crystal and face, and the interface energy includes the heat of that reaction, as far as this thin cell and short search let it go", "the search could add or remove atoms at the chemical potentials given, as if from a reservoir, and the interface energy includes what that gained; had the two crystals been their only source, with pure elements left over, the same cells would give −1.17 J/m², or less if those elements reacted in turn"]}, "run_times": ["structure search with the learned potential PET-MAD, 8 runs (88 to 197 atoms): 446 to 1,583 s each on 16 vCPUs (AMD EPYC, Intel Xeon).", "r²SCAN relaxation in our DFT code, 4 runs (88 to 187 atoms): 274 to 414 s each on 16 vCPUs (Intel Xeon).", "r²SCAN single point in our DFT code (151 atoms): 735 s on 60 vCPUs (Intel Xeon).", "r²SCAN single point in our DFT code, 2 runs (186 to 187 atoms): 190 to 208 s each on 60 vCPUs (AMD EPYC).", "r²SCAN single point in our DFT code (88 atoms): 140 s on 16 vCPUs (Intel Xeon)."]}